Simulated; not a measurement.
{"formula": "Sr4HfO6", "space_group": "R-3c", "property": "phonon spectrum", "method": {"name": "harmonic phonons by finite displacements in r²SCAN", "program": "The DFT code for the forces and phonopy 4.13 for the interpolation, with our own scripts for the force constants and sums", "known_error": "In our tests of r²SCAN on insulators without moments, the highest optical frequency at Γ, without any longitudinal shift, was typically 1.3% from the measured one (91 crystals) and the entropy at 298 K 1.2% (62), with nine in ten within about 6 and 4%, but one soft polar mode was 30% too low."}, "notes": ["The force constants are from frozen waves at 4 distinct wavevectors, on a superlattice that is at least 14 Å across.", "The LO–TO splitting is from Born charges and ε∞ found by perturbation theory with r²SCAN.", "The sums over the modes are given whether or not the crystal survives to each temperature, and leave out anharmonicity and thermal expansion.", "An instability between the calculated wavevectors could be missed, as could a weak one to a uniform strain.", "The Debye temperature is that of a Debye spectrum with the same mean frequency, and can lie far from the usual one, which rests on the sound waves.", "The dispersion's lines are in the reciprocal axes of the conventional cell, and run from Γ up to the wave that doubles the primitive cell. A point with * is interpolated, which is least sure for the lowest branches, and can make a real mode imaginary. At ζ = 0 the longitudinal modes have their shift for that direction.", "Wavevectors q are in the reciprocal axes of the conventional cell.", "The values leave out spin–orbit coupling.", "The remaining notes are on the crystal's structure and ground state.", "The gap in r²SCAN is typically 20 to 30% too narrow, by our tests."], "values": {"has_imaginary_modes": false, "highest_frequency_cm-1": 631, "optical_frequencies_at_gamma_cm-1": [70, 70, 80, 80, 94, 101, 101, 108, 108, 114, 114, 125, 126, 126, 126, 143, 143, 156, 156, 157, 170, 174, 174, 176, 176, 176, 181, 208, 232, 247, 247, 247, 247, 249, 253, 253, 258, 278, 279, 279, 318, 318, 352, 352, 356, 356, 366, 386, 386, 390, 407, 407, 411, 441, 466, 466, 475, 475, 480, 512, 512, 620, 627], "frequencies_at_zone_boundary_cm-1": {"q = (1/2, 0, 1/2)": [53, 53, 69, 69, 89, 89, 96, 96, 102, 102, 107, 107, 114, 114, 116, 116, 130, 130, 135, 135, 148, 148, 159, 159, 166, 166, 177, 177, 183, 183, 226, 226, 240, 240, 252, 252, 257, 257, 264, 264, 287, 287, 314, 314, 332, 332, 358, 358, 370, 370, 388, 388, 421, 421, 427, 427, 450, 450, 470, 470, 497, 497, 538, 538, 626, 626], "q = (0, 1/2, 1)": [61, 67, 72, 74, 84, 89, 93, 94, 95, 103, 104, 107, 112, 121, 130, 130, 132, 133, 137, 142, 146, 149, 153, 159, 164, 166, 167, 171, 183, 184, 216, 225, 227, 233, 238, 251, 259, 266, 274, 275, 284, 292, 306, 309, 334, 336, 346, 353, 367, 379, 392, 393, 406, 426, 428, 445, 445, 450, 465, 474, 511, 515, 518, 535, 623, 631], "q = (0, 0, 3/2)": [85, 85, 85, 85, 91, 91, 98, 98, 98, 98, 113, 113, 113, 113, 116, 116, 130, 130, 141, 141, 145, 145, 145, 145, 162, 162, 162, 162, 178, 178, 230, 230, 230, 230, 250, 250, 262, 262, 292, 292, 292, 292, 325, 325, 325, 325, 335, 335, 376, 376, 376, 376, 434, 434, 434, 434, 435, 435, 494, 494, 512, 512, 512, 512, 628, 628]}, "dispersion_cm-1": {"(ζ, 0, 0)": {"ζ = 0": [0, 0, 0, 70, 70, 80, 81, 94, 101, 103, 108, 108, 114, 114, 125, 126, 126, 126, 143, 143, 156, 157, 169, 170, 174, 176, 176, 176, 181, 198, 208, 232, 247, 247, 247, 249, 253, 253, 258, 275, 278, 279, 283, 318, 351, 352, 356, 356, 366, 386, 386, 390, 406, 407, 411, 429, 441, 466, 475, 475, 480, 512, 512, 558, 620, 627], "ζ = 3/4*": [68, 69, 70, 73, 85, 90, 91, 96, 97, 100, 105, 106, 112, 114, 119, 130, 130, 134, 142, 142, 143, 146, 153, 157, 161, 162, 170, 171, 181, 184, 218, 227, 229, 240, 241, 251, 261, 269, 277, 278, 288, 289, 302, 316, 325, 332, 352, 362, 364, 379, 383, 388, 415, 417, 428, 442, 446, 458, 472, 474, 497, 510, 526, 537, 623, 631], "ζ = 3/2": [61, 67, 72, 74, 84, 89, 93, 94, 95, 103, 104, 107, 112, 121, 130, 130, 132, 133, 137, 142, 146, 149, 153, 159, 164, 166, 167, 171, 183, 184, 216, 225, 227, 233, 238, 251, 259, 266, 274, 275, 284, 292, 306, 309, 334, 336, 346, 353, 367, 379, 392, 393, 406, 426, 428, 445, 445, 450, 465, 474, 511, 515, 518, 535, 623, 631]}, "(ζ, ζ, 0)": {"ζ = 0": [0, 0, 0, 70, 70, 80, 81, 94, 101, 103, 108, 108, 114, 114, 125, 126, 126, 126, 143, 143, 156, 157, 169, 170, 174, 176, 176, 176, 181, 198, 208, 232, 247, 247, 247, 249, 253, 253, 258, 275, 278, 279, 283, 318, 351, 352, 356, 356, 366, 386, 386, 390, 406, 407, 411, 429, 441, 466, 475, 475, 480, 512, 512, 558, 620, 627], "ζ = 1/3*": [51, 58, 67, 81, 81, 86, 90, 93, 96, 106, 107, 107, 112, 114, 119, 123, 131, 136, 142, 142, 149, 155, 157, 162, 165, 166, 168, 172, 182, 194, 218, 227, 228, 232, 240, 249, 261, 269, 270, 276, 281, 284, 302, 319, 329, 338, 350, 363, 365, 375, 384, 397, 410, 425, 426, 433, 447, 452, 469, 471, 500, 511, 519, 544, 622, 631], "ζ = 1/2": [61, 67, 72, 74, 84, 89, 93, 94, 95, 103, 104, 107, 112, 121, 130, 130, 132, 133, 137, 142, 146, 149, 153, 159, 164, 166, 167, 171, 183, 184, 216, 225, 227, 233, 238, 251, 259, 266, 274, 275, 284, 292, 306, 309, 334, 336, 346, 353, 367, 379, 392, 393, 406, 426, 428, 445, 445, 450, 465, 474, 511, 515, 518, 535, 623, 631]}, "(0, 0, ζ)": {"ζ = 0": [0, 0, 0, 70, 70, 80, 80, 95, 101, 101, 108, 108, 114, 114, 125, 126, 126, 129, 143, 143, 156, 156, 157, 170, 174, 174, 176, 176, 176, 183, 208, 232, 247, 247, 247, 247, 249, 253, 253, 271, 279, 279, 318, 318, 352, 352, 356, 356, 366, 386, 386, 390, 390, 407, 407, 441, 466, 466, 475, 475, 480, 512, 512, 562, 620, 627], "ζ = 3/4*": [58, 58, 77, 77, 86, 86, 86, 91, 98, 98, 107, 110, 110, 119, 120, 122, 122, 130, 143, 144, 144, 150, 154, 154, 159, 159, 168, 174, 178, 178, 228, 228, 236, 239, 247, 247, 261, 272, 272, 278, 291, 291, 294, 319, 319, 342, 342, 360, 360, 382, 382, 396, 416, 416, 428, 431, 456, 456, 469, 479, 479, 525, 525, 539, 624, 628], "ζ = 3/2": [85, 85, 85, 85, 91, 91, 98, 98, 98, 98, 113, 113, 113, 113, 116, 116, 130, 130, 141, 141, 145, 145, 145, 145, 162, 162, 162, 162, 178, 178, 230, 230, 230, 230, 250, 250, 262, 262, 292, 292, 292, 292, 325, 325, 325, 325, 335, 335, 376, 376, 376, 376, 434, 434, 434, 434, 435, 435, 494, 494, 512, 512, 512, 512, 628, 628]}}, "density_of_states": {"bin_width_cm-1": 40, "percent_of_modes": [0, 5, 16, 14, 9, 5, 9, 6, 6, 6, 6, 6, 4, 2, 0, 3]}, "mean_frequency_cm-1": 260, "mean_frequency_by_element_cm-1": {"Sr": 140, "Hf": 161, "O": 356}, "debye_temperature_of_the_mean_frequency_K": 498, "widest_gap_cm-1": 58, "branch_groups": [{"branches": 64, "range_cm-1": [0, 562], "kinetic_energy_percent": {"O": 53, "Sr": 37}}, {"branches": 2, "range_cm-1": [620, 631], "kinetic_energy_percent": {"O": 99}}], "zero_point_energy_meV_per_atom": 48.3, "vibrational_free_energy_meV_per_atom": {"50 K": 48, "100 K": 45, "200 K": 32, "298 K": 9, "600 K": -99, "1000 K": -301}, "vibrational_entropy_J_per_K_mol_atoms": {"50 K": 2.2, "100 K": 7.7, "200 K": 18.0, "298 K": 26.0, "600 K": 42.0, "1000 K": 54.4}, "isochoric_heat_capacity_J_per_K_mol_atoms": {"50 K": 4.9, "100 K": 11.3, "200 K": 18.4, "298 K": 21.4, "600 K": 23.9, "1000 K": 24.6}, "isochoric_specific_heat_at_298_K_J_per_g_K": 0.376, "mean_on_site_force_constant_N_per_m": {"Sr": 122, "Hf": 377, "O": 135}, "rms_displacement_along_one_axis_at_298_K_Å": {"Sr": 0.086, "Hf": 0.064, "O": 0.092}, "rms_displacement_along_one_axis_at_0_K_Å": {"Sr": 0.041, "Hf": 0.028, "O": 0.06}, "rms_displacement_by_axis_at_298_K_Å": {"Sr": {"c": 0.081, "perpendicular to c": 0.088}, "Hf": {"c": 0.058, "perpendicular to c": 0.067}, "O": {"c": 0.084, "perpendicular to c": 0.095}}}, "structure": {"cell": {"a": 9.924, "c": 12.12}, "sites": [["Sr", "6a", 0, 0, 0.25], ["Sr", "18e", 0.3572, 0, 0.25], ["Hf", "6b", 0, 0, 0], ["O", "36f", 0.0271, 0.1838, 0.3984]], "relaxed_in": "r²SCAN", "starting_structure": "a calculated one from the Alexandria database"}, "ground_state": {"method": "r²SCAN", "program": "dft", "energy_above_hull_meV_per_atom": 66, "magnetic_order": "none"}, "notes_on_the_results": {"notes": ["The optical frequencies at Γ are without the shift of the longitudinal modes, which takes none above the highest.", "The zone's boundary is listed only where a wave doubles the cell. The softest mode there has 68% of its kinetic energy on Sr, 19% on Hf and 13% on O, and moves the atoms mostly perpendicular to c. Sr moves furthest."]}, "run_times": {"this_property": ["r²SCAN single point, 15 runs (22 atoms, 32 k-points): 17 to 35 s each on 4 vCPUs (AMD EPYC), summing to 7.3 min.", "r²SCAN single point, 42 runs (44 atoms, 16 k-points): 19 to 30 s each on 16 vCPUs (AMD EPYC), summing to 16 min.", "r²SCAN DFPT permittivity and Born charges with their ground state (22 atoms, 32 k-points, further k-points of its own for the field's response): 16 s on 16 vCPUs (AMD EPYC).", "phonopy, phonon spectrum and thermal properties from given force constants (22 atoms): 4 s on 4 vCPUs (AMD EPYC).", "phonopy, phonon density of states from given force constants (22 atoms): 2 s on 4 vCPUs (AMD EPYC).", "phonopy, phonon dispersion from given force constants (22 atoms): 2 s on 4 vCPUs (AMD EPYC).", "Together these used 4.9 vCPU-hours."]}}